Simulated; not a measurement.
{"title": "Dissociative adsorption, on bare Pt(111): CoCp₂ dissociates at its bond to Cp", "sort": "dissociative adsorption", "process": "Steps of this sort occur in chemical vapour and atomic layer deposition. These molecules and this surface are one of many combinations that were calculated for comparison, and need not be a working process.", "equation": "CoCp₂ → Co(C₅H₅)* + C₅H₅*", "notation": "A star marks what is bound to the surface. Cp is cyclopentadienyl.", "surface": "bare Pt(111)", "molecules": ["CoCp₂, bis(cyclopentadienyl)cobalt"], "series": [{"series": "on several surfaces: CoCp₂ dissociates at its bond to Cp", "what_changes": "the surface", "here": "bare Pt(111)"}, {"series": "on bare Pt(111): M(C₅H₅)₂ dissociates at its bond to Cp", "what_changes": "the central atom M", "here": "Co"}], "method": {"slab": "The slab was cut from the bulk crystal, with 4 atomic layers. The lowest 2 are held at the bulk's places. The cell has r²SCAN+rVV10's own lattice constants. For this record DFT relaxed all but the 32 held atoms of the slab's 64 (Pt₆₄), in a periodic cell of 11.10 by 11.10 Å at 120° (1.07 nm²) that is 25 Å high.", "dft": "Plane-wave PAW DFT in our DFT code, with a cutoff of 570 eV (around which the plane waves fade out), a 3×3 mesh of k-points centred on Γ, Gaussian smearing of 0.2 eV and a dipole correction. Each gas is one molecule in a box, at the same cutoff. Structures were converged on r²SCAN+rVV10's own forces, to 0.03 eV/Å unless a doubt says otherwise, by our optimiser, in which a learned potential only chooses the next point. Each energy is then a single point with a search for lower electronic states, magnetic ones included. The values in rev-vdW-DF2 and RPBE are such single points on r²SCAN+rVV10's structures, and not those methods' own minima or saddles. RPBE has no dispersion term, so can put a state that dispersion binds, as it does a large adsorbed molecule, far too high.", "search": "Paths were searched with the potential PET-MAD (PET-MAD-S 1.6, learned from r²SCAN without spin), with D3(BJ) added. From 4 choices of reacting atoms it relaxed 240 poses with the bonds half made, tried to climb from 48 of them to saddles, and drove the bonds from 30 other starts, and found 6 paths, repeats included. The choices were of these sorts: over one Pt atom; with the molecule's Co brought to a Pt atom bonded to nine Pt, and its C to a Pt atom bonded to nine Pt. A second learned potential made 150 further searches for saddles and relaxed 200 poses of the adsorbed gas. 4 of the lowest paths were then tried in DFT. The record gives one that runs downhill from the gas if there is one, and otherwise the lowest, preferring those without side reactions. Each saddle has a negative curvature in DFT, and was followed down on both sides. A lower path, or another reaction altogether, may exist. Any barrier between the gas and the path's start wasn't searched for in DFT.", "zero_point_terms": "They are harmonic, from the vibrations of 12 atoms at and around the reacting bonds, with all the others held. Each is for r²SCAN+rVV10's own states, and needn't suit a method whose value is between others. None is given for a value whose free molecule isn't wholly among those atoms. ", "warnings": "The optimiser's points go through the program's interface for dynamics, which can warn of a trajectory's energy whenever the search jumps to an unrelated structure. A real change of electronic state at a given structure shows against its single point, and is then listed as a doubt."}, "known_errors": ["This sort of step missed our check against measurements. Against 10 barriers from the gas to the dissociation of H₂, CH₄ and NH₃ on elemental metals, derived from experiments, r²SCAN+rVV10 was off by 0.34 eV on average (55% of their mean size), and too low in 9. Of 24 differences over 0.3 eV between those cases, r²SCAN+rVV10 had the right sign in 24, and was off by 0.26 eV (35%) on average. Most of the references are for a rigid face, where ours relaxes. That of H₂ on Ru is on the way in from the gas, where ours is a later saddle. No precursor was checked.", "In 97 random steps of this kind, searched with one potential, a second search with twice the tries found a path more than 0.1 eV lower, or one with no barrier, in 16, where barriers averaged 0.9 eV. Three slower ones hadn't ended, and neither search can find a mechanism that wasn't among its routes.", "On our structures, mostly of non-metals, VASP's single points repeated 133 of r²SCAN+rVV10's barriers to 0.008 eV on average (1% of their mean size), and 159 reaction energies to 0.012 eV (1%). A finer k-mesh moved such values by under 0.01 eV on average (under 1%), and by 0.17 eV at most.", "Energies are electronic ones, extrapolated to no smearing, with no zero-point, thermal or entropy terms and no spin–orbit coupling. They hold for this slab and coverage, and the slab's size wasn't varied for this case."], "doubts": ["Some of these results are doubtful; see the notes after them."], "reacting_bonds": {"site_and_mechanism": "over one Pt atom (as the search began, since a pair that it drew together doesn't meet on the path)", "bonds_to_break": ["Co65–C76", "Co65–C77", "Co65–C78", "Co65–C79", "Co65–C80"], "pairs_that_the_search_drew_together": ["Co65–Pt60", "C76–Pt60"]}, "outcome": "One saddle was found on the path.", "values": [{"quantity": "barrier, for a later part of the step", "definition": "The energy of the saddle less that of the adsorbed complex. The path itself starts 0.96 eV above the latter, and no barrier between those two was calculated.", "eV": {"r²SCAN+rVV10": 0.98, "rev-vdW-DF2": 1.25, "RPBE": 1.72}, "agreement": "The slab's 2 methods with dispersion span 0.27 eV, or 28% of r²SCAN+rVV10's value.", "zero_point_term_to_add_eV": {"r²SCAN+rVV10": -0.15}}, {"quantity": "saddle's energy from the gas, for a later part of the step", "definition": "The energy of the saddle less that of the reactants apart. It's negative where the saddle lies below the gas's level.", "eV": {"r²SCAN+rVV10": -1.17, "rev-vdW-DF2": -0.78, "RPBE": 1.09}, "agreement": "The slab's 2 methods with dispersion agree on the sign, and span 0.39 eV, or 33% of r²SCAN+rVV10's value. RPBE, without dispersion, has the opposite sign to r²SCAN+rVV10."}, {"quantity": "reverse barrier, for a part of the step", "definition": "The energy of the saddle less that of the path's end.", "eV": {"r²SCAN+rVV10": 2.63, "rev-vdW-DF2": 2.44, "RPBE": 2.13}, "agreement": "The slab's 2 methods with dispersion span 0.19 eV, or 7% of r²SCAN+rVV10's value.", "zero_point_term_to_add_eV": {"r²SCAN+rVV10": -0.09}}, {"quantity": "adsorption energy", "definition": "The energy of the adsorbed complex less that of the reactants apart. It's negative where the gas binds, before it reacts. Only places near the reacting sites were searched.", "eV": {"r²SCAN+rVV10": -2.15, "rev-vdW-DF2": -2.03, "RPBE": -0.62}, "agreement": "The slab's 2 methods with dispersion agree on the sign, and span 0.12 eV, or 6% of r²SCAN+rVV10's value. RPBE, without dispersion, has the same sign as r²SCAN+rVV10."}, {"quantity": "reaction energy", "definition": "The energy of the path's end less that of the reactants apart. It's negative where the step releases energy. The product is the minimum in which this path ends, and may not be the lowest.", "eV": {"r²SCAN+rVV10": -3.81, "rev-vdW-DF2": -3.22, "RPBE": -1.03}, "agreement": "The slab's 2 methods with dispersion agree on the sign, and span 0.59 eV, or 15% of r²SCAN+rVV10's value. RPBE, without dispersion, has the same sign as r²SCAN+rVV10."}], "notes": ["A separate search over sites and conformers found no product of this equation alone that lies more than 0.05 eV below this path's.", "In the potential, 1 of the 6 paths that were found reached the product with no saddle.", "No rate is given, since the barrier or the vibrations that were calculated don't support one.", "In rev-vdW-DF2 the atoms' moments differ much from r²SCAN+rVV10's in the path's end.", "In RPBE the atoms' moments differ much from r²SCAN+rVV10's in the path's end."], "states": {"about": "All of these are r²SCAN+rVV10's, unless a key names another method. An atom's number is its place in the cell, and a bonded neighbour is any atom within about 1.3 times the sum of the covalent radii, which at a saddle can be a mere contact. Energies count from the surface before the step, with any arriving gas far away. An imaginary wavenumber is from DFT's curvature along a direction that the optimiser's model gave, so its size is a lower limit. Stiff vibrations are the harmonic ones above 1300 cm⁻¹, of the atoms around the reacting bonds alone. Atoms' moments are Hirshfeld's. Where a molecule has no bound empty level, its LUMO is a state of its box. A d band's centre is taken from 10 eV below the Fermi level to 5 eV above. The dipole is the whole cell's, and is positive where its positive end is on top.", "in_order": [{"state": "the surface before the step", "is": "a minimum", "bonded_neighbours_Å": {"Pt60": "9 Pt at 2.77 to 2.79"}, "bader_charges_e": {"Pt60": -0.05}, "work_function_eV": 5.82, "d_band_centres_from_the_fermi_level_eV": {"Pt60": -2.43}, "dipole_e_Å": 0.0}, {"state": "the arriving gas", "is": "a molecule of CoC₁₀H₁₀", "lengths_Å": {"Co65–C76": 2.09, "Co65–C77": 2.07, "Co65–C78": 2.12, "Co65–C79": 2.06, "Co65–C80": 2.11}, "bonded_neighbours_Å": {"Co65": "10 C at 2.06 to 2.12", "C76": "H81 1.08, C80 1.41, C77 1.44, Co65 2.09", "C77": "H82 1.08, C78 1.41, C76 1.44, Co65 2.07", "C78": "H83 1.08, C77 1.41, C79 1.43, Co65 2.12", "C79": "H84 1.08, C78 1.43, C80 1.43, Co65 2.06", "C80": "H85 1.08, C76 1.41, C79 1.43, Co65 2.11"}, "bader_charges_e": {"Co65": 0.78, "C76": -0.12, "C77": -0.13, "C78": -0.1, "C79": -0.14, "C80": -0.1}, "moments_muB": {"molecule": 1.0, "Co65": 0.81}, "homo_lumo_gap_eV": {"r²SCAN+rVV10": 0.87}}, {"state": "the adsorbed complex", "is": "a minimum off the path, the lowest that was found with the gas whole, which may lie at another site", "energy_eV": -2.15, "lengths_Å": {"Co65–C76": 2.04, "Co65–C77": 2.03, "Co65–C78": 2.05, "Co65–C79": 2.05, "Co65–C80": 2.03, "C67–Pt55": 2.35, "C69–Pt60": 2.98}, "bonded_neighbours_Å": {"Pt55": "C67 2.35, 9 Pt at 2.78 to 2.85", "Pt60": "9 Pt at 2.76 to 2.81", "Co65": "10 C at 2.01 to 2.20", "C67": "H72 1.08, C68 1.45, C66 1.45, Co65 2.20, Pt55 2.35", "C69": "H74 1.08, C68 1.43, C70 1.43, Co65 2.02", "C76": "H81 1.08, C77 1.43, C80 1.43, Co65 2.04", "C77": "H82 1.08, C76 1.43, C78 1.43, Co65 2.03", "C78": "H83 1.08, C79 1.42, C77 1.43, Co65 2.05", "C79": "H84 1.08, C78 1.42, C80 1.43, Co65 2.05", "C80": "H85 1.08, C76 1.43, C79 1.43, Co65 2.03"}, "bader_charges_e": {"Pt55": -0.01, "Pt60": -0.07, "Co65": 0.76, "C67": -0.07, "C69": -0.1, "C76": -0.11, "C77": -0.11, "C78": -0.1, "C79": -0.1, "C80": -0.11, "sum over the atoms from the gas": 0.5}, "work_function_eV": 3.52, "dipole_e_Å": 1.35, "other_bonds_since_the_reactants": "Pt55–C67 formed"}, {"state": "the path's start", "is": "a minimum", "energy_eV": -1.18, "lengths_Å": {"Co65–C76": 3.2, "Co65–C77": 3.71, "Co65–C78": 3.19, "Co65–C79": 1.97, "Co65–C80": 2.08, "Co65–Pt60": 3.73, "C76–Pt60": 2.87}, "other_bonds_since_the_reactants": "Pt56–C76, Pt57–C77, Pt57–C78, Pt60–C80 and Co65–H85 formed"}, {"state": "the saddle", "is": "a saddle", "energy_eV": -1.17, "lengths_Å": {"Co65–C76": 3.29, "Co65–C77": 3.81, "Co65–C78": 3.24, "Co65–C79": 1.97, "Co65–C80": 2.09, "Co65–Pt60": 3.63, "C76–Pt60": 2.87}, "imaginary_wavenumber_per_cm": 58, "stiff_vibrations_per_cm": [1330, 1380, 1466, 2403, 2565, 3082, 3169, 3184], "bonded_neighbours_Å": {"Pt60": "C80 2.05, 9 Pt at 2.72 to 3.03", "Co65": "H85 1.71, C79 1.97, C69 2.03, C68 2.06, C67 2.08, C80 2.09, C70 2.09, C66 2.09", "C76": "H81 1.09, C77 1.48, C80 1.52, Pt56 2.11", "C77": "H82 1.08, C78 1.42, C76 1.48, Pt57 2.22", "C78": "H83 1.08, C77 1.42, C79 1.45, Pt57 2.24", "C79": "H84 1.13, C78 1.45, C80 1.49, Co65 1.97", "C80": "H85 1.16, C79 1.49, C76 1.52, Pt60 2.05, Co65 2.09"}, "bader_charges_e": {"Pt60": 0.06, "Co65": 0.75, "C76": -0.03, "C77": -0.06, "C78": -0.04, "C79": -0.23, "C80": -0.16, "sum over the atoms from the gas": 0.25}, "moments_muB": {"cell": 0.5, "Pt60": -0.01, "Co65": 1.02, "C76": 0.01, "C77": 0.0, "C78": 0.01, "C79": 0.0, "C80": 0.01}, "work_function_eV": 4.22, "dipole_e_Å": 0.94, "other_bonds_since_the_reactants": "Pt56–C76, Pt57–C77, Pt57–C78, Pt60–C80 and Co65–H85 formed"}, {"state": "the path's end", "is": "a minimum", "energy_eV": -3.81, "lengths_Å": {"Co65–C76": 5.16, "Co65–C77": 5.04, "Co65–C78": 5.34, "Co65–C79": 3.96, "Co65–C80": 4.46, "Co65–Pt60": 4.66, "C76–Pt60": 2.79}, "stiff_vibrations_per_cm": [1355, 1383, 3081, 3098, 3108, 3166, 3178], "bonded_neighbours_Å": {"Pt60": "C80 2.06, 9 Pt at 2.70 to 3.08", "Co65": "C67 2.11, C68 2.13, C66 2.14, C69 2.18, C70 2.19, Pt52 2.46, Pt49 2.48, Pt64 2.49", "C76": "H81 1.09, C77 1.47, C80 1.51, Pt56 2.15", "C77": "H82 1.08, C78 1.42, C76 1.47, Pt57 2.20", "C78": "H83 1.08, C77 1.42, C79 1.47, Pt57 2.19", "C79": "H84 1.09, C78 1.47, C80 1.51, Pt61 2.15", "C80": "H85 1.09, C79 1.51, C76 1.51, Pt60 2.06"}, "bader_charges_e": {"Pt60": 0.08, "Co65": 0.78, "C76": -0.04, "C77": -0.06, "C78": -0.06, "C79": -0.04, "C80": -0.05, "sum over the atoms from the gas": 0.53}, "moments_muB": {"cell": 1.16, "Pt60": 0.0, "Co65": 1.85, "C76": 0.0, "C77": 0.0, "C78": 0.0, "C79": 0.0, "C80": 0.0}, "work_function_eV": 4.28, "dipole_e_Å": 0.91, "other_bonds_since_the_reactants": "Pt49–Co65, Pt52–Co65, Pt56–C76, Pt57–C77, Pt57–C78, Pt60–C80, Pt61–C79 and Pt64–Co65 formed"}]}, "structures": {"about": "Positions in Å of the reacting groups and the atoms that hold them, with the vacuum along +z. The slab is periodic in its plane, so two bonded atoms may be printed a cell apart. The minima and saddles are r²SCAN+rVV10's.", "the path's start": "Pt49 11.12 6.44 12.80; Pt52 1.42 4.04 12.81; Pt56 4.24 4.04 12.93; Pt57 5.52 6.59 12.97; Pt60 6.99 3.96 12.79; Pt61 8.38 6.44 12.79; Pt64 9.77 4.03 12.78; Co65 7.81 4.19 16.42; C66 9.40 2.82 16.58; C67 8.49 2.68 17.68; C68 8.44 3.92 18.36; C69 9.28 4.84 17.66; C70 9.90 4.13 16.57; H71 9.62 2.06 15.84; H72 7.94 1.79 17.94; H73 7.84 4.15 19.23; H74 9.44 5.88 17.91; H75 10.57 4.55 15.84; C76 5.04 4.46 14.84; C77 4.86 5.92 14.98; C78 6.11 6.56 15.13; C79 7.17 5.57 15.17; C80 6.55 4.27 14.77; H81 4.48 3.80 15.51; H82 3.91 6.36 15.27; H83 6.24 7.59 15.44; H84 8.20 5.88 14.84; H85 6.91 3.29 15.27", "the saddle": "Pt49 11.12 6.44 12.80; Pt52 1.42 4.04 12.81; Pt56 4.24 4.04 12.94; Pt57 5.51 6.60 12.97; Pt60 6.99 3.96 12.78; Pt61 8.38 6.45 12.79; Pt64 9.76 4.03 12.79; Co65 8.01 4.19 16.26; C66 9.50 2.74 16.53; C67 8.57 2.73 17.63; C68 8.58 4.02 18.23; C69 9.49 4.83 17.48; C70 10.09 4.03 16.46; H71 9.68 1.93 15.84; H72 7.96 1.89 17.93; H73 7.98 4.34 19.07; H74 9.71 5.87 17.67; H75 10.80 4.35 15.71; C76 5.05 4.46 14.84; C77 4.87 5.92 14.98; C78 6.13 6.57 15.12; C79 7.19 5.58 15.13; C80 6.56 4.28 14.76; H81 4.50 3.81 15.52; H82 3.93 6.36 15.28; H83 6.27 7.60 15.43; H84 8.22 5.88 14.79; H85 6.92 3.31 15.28", "the path's end": "Pt49 11.08 6.47 12.84; Pt52 1.47 4.01 12.81; Pt56 4.29 4.03 12.99; Pt57 5.47 6.60 12.90; Pt60 7.01 3.94 12.79; Pt61 8.27 6.36 13.01; Pt64 9.74 3.99 12.81; Co65 11.17 4.81 14.68; C66 11.49 3.55 16.39; C67 10.35 4.38 16.58; C68 10.79 5.74 16.55; C69 12.20 5.73 16.36; C70 12.63 4.39 16.26; H71 11.48 2.47 16.30; H72 9.33 4.04 16.71; H73 10.18 6.62 16.65; H74 12.82 6.61 16.25; H75 13.63 4.05 16.06; C76 5.23 4.53 14.85; C77 4.97 5.98 14.96; C78 6.19 6.70 14.96; C79 7.34 5.79 14.86; C80 6.73 4.41 14.77; H81 4.71 3.85 15.54; H82 4.02 6.39 15.28; H83 6.29 7.73 15.29; H84 8.18 5.93 15.55; H85 7.19 3.62 15.36"}, "notes_on_the_results": {"doubts": ["The path's start lies 0.96 eV above the adsorbed complex. No path up to it was converged, so a higher saddle may lie there. Or a much easier way may start from that complex.", "At the path's start Co65–C76, Co65–C77 and Co65–C78 parted already. No saddle was located for that, and one may lie higher.", "At the saddle none of the step's own bonds is clearly forming or breaking: each is either well beyond a bond's length or little changed by the unstable mode, in which Co65 moves most. So it's either a very loose saddle or that of another motion on the way, such as a group's turning. Values that rest on it are this path's, and a better path may lie lower.", "The program warned of the electronic state or energy of the surface before the step (unconfirmed nonmagnetic state).", "The program warned of the electronic state or energy of the path's end (unconfirmed state).", "The program warned of the electronic state or energy of the adsorbed complex (unconfirmed state)."]}, "run_times": ["search for the step's paths with the learned potential PET-MAD and D3(BJ), 2 runs (85 atoms): 7,180 to 7,192 s each on 16 vCPUs (AMD EPYC).", "first guesses at the step's saddles with the learned potential PET-MAD and D3(BJ), 2 runs (85 atoms): 350 to 372 s each on 16 vCPUs (AMD EPYC, Intel Xeon).", "searches for saddles and their ends with a learned potential, and not DFT, 6 runs (85 atoms): 27 to 905 s each on one shared H100.", "turning groups about their bonds, with no energies, 2 runs: 2 to 3 s each on 4 vCPUs (AMD EPYC, Intel Xeon).", "relaxations with a learned potential, and not DFT, 3 runs (85 atoms): 20 to 68 s each on one shared H100.", "checks of the proposed structures with the learned potential PET-MAD and D3(BJ), 3 runs (85 atoms): 12 to 143 s each on 8 vCPUs (AMD EPYC, Intel Xeon).", "r²SCAN+rVV10 relaxation in our DFT code, with the learned potential PET-MAD choosing the steps (64 atoms): 84 s on 16 vCPUs (AMD EPYC).", "r²SCAN+rVV10 single point in our DFT code, with a search for lower electronic states (64 atoms): 1,506 s on 16 vCPUs (AMD EPYC).", "r²SCAN+rVV10 relaxation of a molecule in our DFT code, with the learned potential PET-MAD choosing the steps (21 atoms): 112 s on 16 vCPUs (Intel Xeon).", "r²SCAN+rVV10 single point of a molecule in our DFT code, with a search for lower electronic states (21 atoms): 41 s on 16 vCPUs (AMD EPYC).", "r²SCAN+rVV10 search for saddles and their ends in our DFT code, with the learned potential PET-MAD choosing the steps, 2 runs (85 atoms): 46,918 to 54,080 s each on 32 vCPUs (AMD EPYC, Intel Xeon).", "r²SCAN+rVV10 relaxation in our DFT code, with the learned potential PET-MAD choosing the steps, 11 runs (85 atoms): 1,051 to 3,091 s each on 32 vCPUs (AMD EPYC, Intel Xeon, Intel Xeon 6975P-C).", "r²SCAN+rVV10 single point in our DFT code, with a search for lower electronic states, 14 runs (85 atoms): 540 to 2,854 s each on 32 vCPUs (AMD EPYC, AMD EPYC 9755, Intel Xeon, Intel Xeon 6975P-C).", "search for the lowest product with the learned potential PET-MAD and D3(BJ) (85 atoms): 341 s on 16 vCPUs (Intel Xeon).", "rev-vdW-DF2 single point of a molecule in our DFT code, with a search for lower electronic states (21 atoms): 45 s on 16 vCPUs (Intel Xeon 6975P-C).", "RPBE single point of a molecule in our DFT code, with a search for lower electronic states (21 atoms): 36 s on 16 vCPUs (Intel Xeon Platinum 8375C).", "rev-vdW-DF2 single point in our DFT code, with a search for lower electronic states (64 atoms): 333 s on 16 vCPUs (AMD EPYC).", "RPBE single point in our DFT code, with a search for lower electronic states (64 atoms): 292 s on 16 vCPUs (AMD EPYC).", "rev-vdW-DF2 single point in our DFT code, with a search for lower electronic states, 2 runs (85 atoms): 181 to 497 s each on 32 vCPUs (AMD EPYC, Intel Xeon).", "RPBE single point in our DFT code, with a search for lower electronic states, 2 runs (85 atoms): 174 to 260 s each on 32 vCPUs (AMD EPYC, Intel Xeon).", "r²SCAN+rVV10 force constants by finite differences in our DFT code, 4 runs (85 atoms): 4,826 to 9,907 s each on 32 vCPUs (AMD EPYC 9755, Intel Xeon, Intel Xeon Platinum 8259CL).", "r²SCAN+rVV10 force constants by finite differences in our DFT code, 5 runs (21 to 85 atoms): 145 to 5,217 s each on 16 vCPUs (AMD EPYC, AMD EPYC 9755, Intel Xeon, Intel Xeon 6975P-C).", "rev-vdW-DF2 single points on 3 structures in our DFT code, with a search for lower electronic states (85 atoms): 1,405 s on 32 vCPUs (AMD EPYC 9755).", "RPBE single points on 3 structures in our DFT code, with a search for lower electronic states (85 atoms): 1,352 s on 32 vCPUs (AMD EPYC 9755)."]}